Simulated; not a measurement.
{"formula": "RbAsO2", "space_group": "Pbcm", "property": "electric field gradients and quadrupole couplings", "method": {"name": "r²SCAN", "program": "dft", "known_error": "In our tests on 74 crystals, 83 quadrupole couplings of various elements lay typically 10% from the measured ones, and within 25% four times in five, though small ones can be far off."}, "notes": ["The gradients are for atoms at rest. Vzz is the tensor's principal value of largest size. A coupling is the size of eQVzz/h, for the isotope's tabulated quadrupole moment Q (Stone, IAEA, INDC(NDS)-0833, 2021). A site's number counts its element's sites in the structure's order.", "The remaining notes are on the crystal's structure and ground state.", "The gap in r²SCAN is typically 20 to 30% too narrow, by our tests."], "structure": {"cell": {"a": 7.433, "b": 7.807, "c": 5.486}, "sites": [["Rb", "4d", 0.139, 0.1011, 0.25], ["As", "4d", 0.3494, 0.6357, 0.25], ["O", "4c", 0.7688, 0.25, 0], ["O", "4d", 0.2236, 0.4558, 0.25]], "relaxed_in": "r²SCAN", "starting_structure": "a measured one from the Crystallography Open Database"}, "values": {"sites": {"Rb": {"Vzz_1e21_V_per_m2": 3.25, "asymmetry": 0.22, "isotope": "87Rb", "quadrupole_coupling_size_MHz": 10.5, "highest_NQR_line_MHz": 5.29}, "As": {"Vzz_1e21_V_per_m2": -32.0, "asymmetry": 0.27, "Vzz_axis": "at 35° to its shortest bond (to O)", "isotope": "75As", "quadrupole_coupling_size_MHz": 240, "highest_NQR_line_MHz": 122}, "O1": {"Vzz_1e21_V_per_m2": 10.2, "asymmetry": 0.69, "isotope": "17O", "quadrupole_coupling_size_MHz": 6.32, "highest_NQR_line_MHz": 1.76}, "O2": {"Vzz_1e21_V_per_m2": 9.77, "asymmetry": 0.08, "isotope": "17O", "quadrupole_coupling_size_MHz": 6.05, "highest_NQR_line_MHz": 1.81}}}, "ground_state": {"method": "r²SCAN", "program": "dft", "energy_above_hull_meV_per_atom": 0, "magnetic_order": "none"}, "notes_on_the_results": {"notes": ["By Löwdin's projections, As's p orbital along the axis of Vzz holds 0.99 electrons, and the two across it 0.64 each on average. These counts move charge from anions to cations, so they compare only between sites with like neighbours, and to about 0.03 electron. In our tests such counts followed large changes of a gradient, but not always those of about 10%."]}, "run_times": {"this_property": ["r²SCAN single point with electric field gradients (16 atoms, 120 k-points): 16 s on 4 vCPUs (AMD EPYC).", "r²SCAN single point (16 atoms, 120 k-points): 28 s on 4 vCPUs (AMD EPYC).", "Together these used 2.9 vCPU-minutes."]}}